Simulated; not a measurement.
{"formula": "YFe(AsO4)2", "space_group": "I-4m2", "property": "refractive index and optical absorption", "method": {"name": "r²SCAN+U by independent particles, moved to HSE06's gap, without excitons, local fields, phonons or spin–orbit coupling", "program": "dft", "known_error": "We have no test on magnets, and in our tests on 54 other crystals with direct gaps over 1.2 eV, it missed the refractive index measured below the gap by 3% on average."}, "notes": ["In a magnet one shift for all transitions is crude, and those within an ion's own shell, which colour many such crystals, are missing.", "The onsets share the error of HSE06's gap. In our tests on 44 magnetic insulators of 3d metals, HSE06 missed the measured gap, mostly an edge of absorption, by 0.7 eV on average, and was usually too wide.", "The remaining notes are on the crystal's structure and ground state.", "In our tests on oxides, the gap in r²SCAN with a U missed measured ones by 0.5 eV on average, and was about as often too wide as too narrow.", "r²SCAN+U can choose the wrong magnetic order, or give one to a crystal that really has none."], "caution": "Some of these results are doubtful; see the notes after them.", "values": {"refractive_index_at_long_wavelengths": 1.95, "electronic_permittivity": 3.8, "refractive_index_at_589_nm": 2.01, "refractive_index_at_589_nm_by_polarisation": {"across c": 1.96, "along c": 2.12}, "birefringence_at_long_wavelengths": 0.141, "birefringence_at_589_nm": 0.157, "abbe_number": 18, "onset_of_direct_absorption_at_1_per_μm_eV": 3.63, "onset_above_band_gap_eV": 0.11, "onset_of_direct_absorption_at_10_per_μm_eV": 3.8, "direct_absorption_at_589_nm_per_μm": 0, "efficiency_of_an_ideal_solar_cell_0.5_μm_thick_by_direct_absorption_percent": 0.8}, "structure": {"cell": {"a": 6.857, "c": 6.149}, "sites": [["Y", "2a", 0, 0, 0], ["Fe", "2c", 0, 0.5, 0.25], ["As", "2b", 0, 0, 0.5], ["As", "2d", 0, 0.5, 0.75], ["O", "8i", 0.1902, 0, 0.6765], ["O", "8i", 0.3214, 0, 0.0631]], "relaxed_in": "r²SCAN+U (U = 2.5 eV on Fe)", "starting_structure": "a calculated one from the Alexandria database"}, "ground_state": {"method": "r²SCAN+U", "program": "dft", "energy_above_hull_meV_per_atom": 95, "magnetic_order": "antiferromagnetic"}, "notes_on_the_results": {"notes": ["Every transition is moved up by 1.15 eV, which makes the least direct gap 3.53 eV, as in HSE06. That is also its band gap, to within 0.02 eV.", "The transition across r²SCAN+U's least direct gap is forbidden or nearly so: its Kane energy 2|p|²/m is under 0.01 eV. The first transition at that point whose mean Kane energy is 1 eV or more lies 2.45 eV higher.", "Some polarisation reaches 1 per μm at 3.61 eV, and at 3.73 eV all of them do, a spread of 0.12 eV. By axis, it is first reached at 3.62 eV across c and 3.73 eV along c.", "Up to 11 eV, the mean ε₂, smoothed by 0.1 eV, has peaks of 3.1 at 4.1 eV, 2.9 at 4.6 eV, 1.4 at 6.8 eV and 3.1 at 9.2 eV.", "The order of its spins splits polarisations that the given structure makes alike, so the spread of the onsets is unsure, and the birefringence may owe something to that order."]}, "run_times": {"this_property": ["HSE06 single point with band energies (24 atoms, 32 k-points, bands at 2 k-points, spin-polarised): 1.7 min on 16 vCPUs (AMD EPYC).", "r²SCAN+U single point with independent-particle optics (24 atoms, 128 k-points, 32-point k-mesh for the optics, 191 bands, k·p interpolation between the k-points, spin-polarised): 73 s on 16 vCPUs (AMD EPYC).", "r²SCAN+U single point with independent-particle optics (24 atoms, 128 k-points, 1 k-point for the optics, 53 empty bands, spin-polarised): 62 s on 16 vCPUs (AMD EPYC).", "Together these used 63 vCPU-minutes."]}}